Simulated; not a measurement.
{"formula": "TaO2", "space_group": "P4_2/mnm", "property": "a calculation that gave no result", "of": {"calculation": "a search for hops corrected by DFT", "settings": {"ion": "O", "by": "interstitial", "directions": 1}}, "method": {"name": "a search for hops corrected by DFT, for the crystal as relaxed in r²SCAN", "program": "UPET 0.3.1, and the DFT code"}, "notes": ["The remaining notes are on the crystal's structure and ground state.", "A real form can lie above another if it is made at high pressure or temperature. DFT can also misrank two forms, as r²SCAN puts rutile above anatase, and hcp Co above bcc."], "structure": {"cell": {"a": 4.964, "c": 2.852}, "sites": [["Ta", "2a", 0, 0, 0], ["O", "4f", 0.285, 0.285, 0]], "relaxed_in": "r²SCAN", "starting_structure": "a calculated one from the Materials Project"}, "ground_state": {"method": "r²SCAN", "program": "dft", "energy_above_hull_meV_per_atom": 84, "magnetic_order": "none"}, "notes_on_the_results": {"notes": ["No barrier is given for interstitial O, since DFT didn't settle the saddle in 10 steps from the learned potential's structure. The search ran in the learned potential PET-OMat, in a supercell of 48 atoms that repeats every 9.0 Å, with the crystal's lattice held. The interstitial is neutral, since the crystal is a metal. In PET-OMat the perfect supercell is slightly unstable: relaxed from small random shifts, its atoms end up to 0.13 Å from their sites, and its energy falls by 3.3 meV per atom, or 0.16 eV in all. The hops are those of the distorted supercell, with one of each kind standing for the rest. As the potential relaxes it in this supercell, without DFT, the interstitial can rest in several forms. Form A is a pair of O atoms 2.22 Å apart that share one O site. Form B, which is 0.38 eV higher, is at (0.00, 0.50, 0.25), with 4 Ta at 2.12 to 2.48 Å and 4 O at 2.37 to 2.45 Å. In r²SCAN, form A is the lowest, and form B is 0.40 eV higher. Energies are counted from the interstitial's lowest form, and the potential's values, in the same supercell, are in brackets. Those, and the lengths of the hops, come from structures that the potential relaxed and DFT didn't. The interstitial's hop calculated in r²SCAN is one from form A to form B, in which 2 atoms move together, by 0.97 and 0.90 Å, with its saddle at 0.72 eV (0.38). DFT's steps broke off before they had settled the saddle at 0.72 eV, so that energy is only the last step's, and is no result. The potential's own energies, on structures that it relaxed and DFT didn't, give 0.38 eV in this supercell. Taken as they stand, DFT's give a path in all three directions at 0.72 eV. That figure comes from a run that broke down, so it is no result. Within one search, any second potential only recalculates the energies, with no atom moved, and its figures aren't given here.", "The remaining notes are on the crystal's structure and ground state.", "Another structure of this formula, in space group I4_1/a, lies 45 meV per atom below the crystal."]}, "run_times": {"this_calculation": ["The learned potential PET-MAD, relaxations and nudged elastic bands for an interstitial's hops (49 atoms, at least 2 paths, minima and saddles relaxed again with 289 atoms): 11 min on 16 vCPUs (Intel Xeon).", "The learned potential PET-OMat, relaxations and nudged elastic bands for an interstitial's hops (49 atoms, at least 1 path, minima and saddles relaxed again with 289 atoms): 4.3 min on 16 vCPUs (AMD EPYC).", "The learned potential PET-OMat, finite-difference Hessian to precondition DFT's steps, 3 runs (49 atoms): 32 to 34 s each on 4 vCPUs (AMD EPYC), summing to 99 s.", "r²SCAN single point, 20 runs (49 atoms, 5×5×5 k-mesh): 68 s to 2.0 min each on 16 vCPUs (AMD EPYC), summing to 30 min.", "Together these used 12 vCPU-hours."]}}